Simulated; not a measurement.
{"formula": "MoRu4Al3", "space_group": "P4/mmm", "property": "Bader charges", "method": {"name": "r²SCAN, with Bader's analysis of the density", "program": "our DFT code", "known_error": "In our tests on over 100 crystals, our DFT code's and VASP's mean charges of an element differed by 0.01 e in the median, and by about 0.3 e at most, in perchlorates, where our DFT code's match a calculation with all the electrons."}, "notes": ["Sites are numbered by element in the order of the structure's list, and are given only where an element's atoms differ by 0.05 e or more.", "A Bader charge is not an oxidation state: in a salt it's usually smaller, and in an alloy it also counts how the atoms share the space.", "Our own script averages the atoms' charges, and gives any maximum of the density on a bond between two like atoms of a non-metal or metalloid to those atoms.", "Electrons between the atoms, as in an electride, count as an atom's unless the density has a maximum there."], "structure": {"cell": {"a": 4.255, "c": 6.025}, "sites": [["Mo", "1a", 0, 0, 0], ["Ru", "4i", 0, 0.5, 0.2513], ["Al", "1b", 0, 0, 0.5], ["Al", "1c", 0.5, 0.5, 0], ["Al", "1d", 0.5, 0.5, 0.5]], "relaxed_in": "r²SCAN", "starting_structure": "a calculated one from the Alexandria database"}, "values": {"mean_charges_e": {"Mo": 0.88, "Ru": -1.74, "Al": 2.03}, "charges_of_unlike_sites_e": {"Al1": 1.98, "Al2": 2.05, "Al3": 2.05}, "mean_basin_volumes_Å3": {"Mo": 12.7, "Ru": 20.2, "Al": 5.1}}, "ground_state": {"method": "r²SCAN", "program": "our DFT code", "energy_above_hull_meV_per_atom": 0, "magnetic_order": "none"}, "run_times": {"this_property": ["Our DFT code, r²SCAN single point with Bader charges (8 atoms, 768 k-points): 23 s on 4 vCPUs (AMD EPYC)."]}}